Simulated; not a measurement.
{"formula": "BeSiAsP", "space_group": "Cc", "property": "point defect", "of": {"defect": "Li on Be's site"}, "method": {"name": "HSE06 supercell at one k-point, with the atoms held where r²SCAN left them after a search in PBEsol, and corrected for its size", "program": "VASP 6.6.1, with our DFT code for the band gap and the permittivities, and pydefect 0.10.1 for the correction", "known_error": "Only two deep acceptors' levels were checked, which were 0.06 and 0.13 eV deeper than measured."}, "notes": ["Charges from +1 to −1 were calculated, in a supercell of 48 atoms whose images lie 9.8 Å apart. There, at one mean-value k-point, away from Γ, VASP relaxed six defect structures with PBEsol, and then, with r²SCAN, the best at each charge that the defect held. A relaxation stops, often at its first step in the second functional, once it is predicted to gain under 4 meV more in the first or 8 meV in the second, and that gain is counted. One that runs out of steps may have up to 50 meV left. The size correction (after Kumagai and Oba) uses a static permittivity of 10.1 to 10.5 by axis.", "Only the nearest neighbours are listed, so longer bonds may be left out.", "A shallow level's depth isn't the hybrid's own, since the model takes its mass and permittivity from the study in r²SCAN.", "The remaining notes are on the crystal's structure and ground state.", "The gap in r²SCAN is typically 20 to 30% too narrow, by our tests."], "caution": "Some of these results are doubtful; see the notes after them.", "structure": {"cell": {"a": 7.39, "b": 7.39, "c": 6.372, "beta": 125.22}, "sites": [["Be", "4a", 0, 0.133, 0], ["Si", "4a", 0.0134, 0.3807, 0.4999], ["As", "4a", 0.1241, 0.1164, 0.7501], ["P", "4a", 0.1392, 0.3685, 0.2499]], "relaxed_in": "r²SCAN", "starting_structure": "a calculated one from the Open Quantum Materials Database"}, "values": {"host_band_gap_eV": 1.71, "stable_charges": [0, -1], "transition_levels": [{"charges": "0/-1", "above_valence_band_eV": 0.05, "below_conduction_band_eV": 1.66, "kind": "shallow acceptor"}]}, "ground_state": {"method": "r²SCAN", "program": "our DFT code", "energy_above_hull_meV_per_atom": 4, "magnetic_order": "none"}, "notes_on_the_results": {"notes": ["VASP then ran HSE06 on two of the defect's structures and on the perfect cell, with the atoms held. Those are the states that were stable in r²SCAN or might become so, and the hybrid hasn't tested any other charge. The valence-band top is the perfect cell's highest level, moved by r²SCAN's step from its k-point to the true top, and the gap of 1.7 eV is HSE06's by our DFT code.", "As the Fermi level rises through the gap, the defect's charge goes from 0 to −1. (0/−1) is shallow: no deeper state of its hole was found, and a hydrogen-like model with a calculated band mass of 0.36 free-electron masses binds it by roughly 0.047 eV. No positive state was found to be stable in the gap.", "Counting from the valence-band top, the study from r²SCAN's energies, in the same gap, has (0/−1) shallow, about 0.047 eV from the valence-band top by a hydrogen-like model.", "At a charge of −1, it has 2 P at 2.31 Å and 2 As at 2.38 Å, where Be had 2 P at 2.18 Å and 2 As at 2.25 Å.", "In HSE06 some of the charge is in a band at a charge of 0, so that state is left out.", "These further numbers aren't settled. A state at a charge of 0 isn't counted, since some of the charge is in a band. If it is counted, then by HSE06's own states, at 0 and −1, (0/−1) lies 0.30 eV above the valence-band top. The energy of so spread a hole depends on the cell. At its one k-point, the perfect crystal's highest filled level lies 0.22 eV below the valence-band top, and the hole gains up to 0.15 eV by exchange with itself."]}, "run_times": {"this_property": ["Our DFT code, r²SCAN single point (8 atoms, 75 k-points): 9 s on 4 vCPUs (AMD EPYC).", "Our DFT code, HSE06 single point with band energies, 2 runs (8 atoms, 5×5×5 k-mesh): 47 s (bands at 1 k-point) and 58 s (bands at 2 k-points) on 16 vCPUs (AMD EPYC).", "Our DFT code, r²SCAN single point with band energies (8 atoms, 128 k-points, bands at 4 k-points): 12 s on 4 vCPUs (AMD EPYC).", "Our DFT code, r²SCAN DFPT Γ-point phonons, permittivity and Born charges with their ground state (8 atoms, 147 k-points, 686-point k-mesh for the density and further k-points of its own for the field's response): 75 s on 16 vCPUs (AMD EPYC).", "pydefect, finite-size charge corrections, 6 runs: 2 to 3 s each on 4 vCPUs, summing to 13 s.", "Its runs, timed or not, include those on the perfect crystal, and the semilocal search for the defect's structures."]}}